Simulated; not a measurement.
{"subject": "a clean grain boundary", "material": "Al (fcc)", "boundary": "Σ49 (853)[-111] symmetric tilt boundary", "method": "Plane-wave PAW DFT in our DFT code, at 0 K, without vibrations or spin–orbit coupling. The cell is a periodic bicrystal of 134 atoms, with two equivalent boundaries about 14 Å apart. r²SCAN relaxed its atoms (to 0.01 eV/Å, from a shaken start in place of the program's test for saddles) and its third vector, with the other two held at r²SCAN's bulk lattice. The boundary's energy is the bicrystal's excess over the perfect crystal, on the same k-points in the plane. The work of separation is the energy to part one boundary into two faces in the same repeat, so it has no plastic work and no larger reconstruction. The faces are as the cut leaves them, and may keep part of the boundary. r²SCAN relaxed the faces on a coarser mesh, and their energy is on the bicrystal's. The values in PBEsol and RPBE are single points on r²SCAN's structures, scaled evenly to each method's own bulk volume. The bicrystal's mesh has 144 k-points, a Gaussian smearing of 0.15 eV is extrapolated to none, and the smooth cutoff's middle is 450 eV in r²SCAN, 450 eV in PBEsol and 450 eV in RPBE. The search for lower electronic states was on for these energies.", "search": "Potentials only proposed the structures. 1,003 trials, many with annealing, varied the grains' slide and the boundary's number of atoms, in one coincidence cell alone. Most ran on the learned potential NEP89, and the learned potential PET-MAD ranked the best. The first two searches, which were independent, ended on the same energy. r²SCAN relaxed 4 candidates, and this is the lowest that ended soundly, or the simplest within 0.003 J/m² plus 0.7% of it. The cut is the weakest that the potential found among 114 flat and wavy ones, with the two weakest compared in r²SCAN.", "lab_check": "This sort missed its lab check, of clean boundaries in metals. The median of three of our higher-energy boundaries stood for a polycrystal. The energies were measured hot, and ours are at 0 K. Works of separation are unchecked.", "our_tests": "These are of samples from all our crystals. Of 62 boundaries searched again, about three times as long and from other seeds, 4 fell by 3 to 5% in energy and no other by over 1%. In 30, grains 1.7 times as thick changed the energy by 1.3% on average (at most 6.5%), and the excess volume by 0.03 Å (10% of its mean). Relaxing 13 again, with no symmetry and the program's own tolerances and test for saddles, left 12 within 0.5%, while one grain of the other transformed. On six, VASP's r²SCAN was within 3% of our DFT code's in the work of separation, and in the energy within 4%, or 0.003 J/m² for a twin of 0.02.", "geometry": {"relation": "The upper grain is the lower one turned by 180° about the boundary's normal.", "disorientation_deg": 43.6, "lower_grain's_directions": {"x": "[-111]", "y": "[2 -11 13]"}, "r²SCAN_lattice_constants_A": [3.995, 3.995, 3.995], "in_series": ["symmetric tilt about [-111], at 43.6° (the tilt angle, which is 0° on (110))"]}, "boundary_energy_J_m2": {"r²SCAN": 0.674, "PBEsol": 0.572, "RPBE": 0.505}, "work_of_separation_J_m2": {"r²SCAN": 1.54, "PBEsol": 1.72, "RPBE": 1.27}, "agreement": "The methods agree on the sign of the boundary's energy, and span 25% of r²SCAN's value. The methods agree on the sign of the work of separation, and span 29% of r²SCAN's value.", "r²SCAN_plain_faces": {"about": "r²SCAN relaxed the perfect crystal's slab, 14 Å thick or more and in its smallest repeat, at the flat cut on this plane that the potential found weakest. Where the grains' planes differ, it's the mean of their two slabs. The work to those faces is the work of that cleaving less the boundary's energy.", "work_of_cleaving_the_perfect_crystal_J_m2": 2.2, "work_of_separation_to_those_faces_J_m2": 1.52}, "r²SCAN_form": {"about": "A bond joins atoms within 3.41 Å. An atom is disturbed if its nearest shells, of twelve or more atoms, lie, as a root mean square, over a tenth of the shortest bond from their places in either grain. A hole's radius is the distance from its middle to the nearest nucleus. Counts are for one boundary.", "excess_volume_A3_per_A2": 0.42, "repeat_in_coincidence_cells": 1, "repeat's_area_A2": 79.0, "the_boundary's_plane_is": "no mirror or glide plane", "disturbed_atoms_per_nm2": 32.9, "net_bonds_missing_per_nm2": 16.5, "bonds_cut_in_separation_per_nm2": 36.7, "shortest_distances_A": {"bicrystal": {"Al–Al": 2.58}, "bulk": {"Al–Al": 2.82}}, "roomiest_hole's_radius_A": {"bicrystal": 2.26, "bulk": 2.0}}, "r²SCAN_sites": {"about": "The 12 most disturbed of the boundary's unlike sites, and then the bulk's.", "columns": ["element", "height_over_the_boundary_A", "in_each_repeat", "bonds", "shortest_bond_A", "mean_bond_A", "voronoi_volume_A3"], "rows": [["Al", -0.49, 1, 10, 2.58, 2.74, 15.7], ["Al", -0.54, 1, 10, 2.63, 2.78, 16.4], ["Al", 0.63, 1, 11, 2.69, 2.86, 17.0], ["Al", -0.54, 1, 11, 2.72, 2.87, 17.5], ["Al", 0.63, 1, 11, 2.62, 2.83, 16.4], ["Al", 0.69, 1, 11, 2.7, 2.88, 17.8], ["Al", 1.1, 1, 10, 2.62, 2.83, 17.2], ["Al", -1.19, 1, 12, 2.83, 2.98, 19.2], ["Al", 1.24, 1, 10, 2.66, 2.83, 17.5], ["Al", -1.14, 1, 12, 2.79, 2.95, 18.4], ["Al", -0.72, 1, 11, 2.73, 2.9, 18.1], ["Al", -0.69, 1, 11, 2.72, 2.86, 17.4], ["Al", "bulk", null, 12, 2.82, 2.82, 15.9]]}, "r²SCAN_other_forms": [{"repeat_in_coincidence_cells": 1, "boundary_energy_J_m2": 0.674, "excess_volume_A3_per_A2": 0.43}, {"repeat_in_coincidence_cells": 1, "boundary_energy_J_m2": 0.688, "excess_volume_A3_per_A2": 0.47}], "r²SCAN_structure": {"about": "The relaxed bicrystal, in Cartesian Å. One boundary lies at z = 13.94, and the other at about 0.", "cell": [[6.919, 0.0, 0.0], [2.306, 11.416, 0.0], [0.0, 0.0, 27.874]], "atoms": ["Al 7.05 6.27 0.63", "Al 4.76 10.69 0.63", "Al 7.12 3.47 0.69", "Al 5.01 8.03 1.10", "Al 0.34 0.83 1.24", "Al 4.93 4.86 1.70", "Al 2.61 9.23 1.75", "Al 4.87 2.11 1.81", "Al 2.65 6.46 1.91", "Al 7.22 10.76 2.01", "Al 2.56 3.64 2.31", "Al 7.25 8.03 2.71", "Al 2.61 0.91 2.85", "Al 7.27 5.19 3.11", "Al 4.94 9.58 3.32", "Al 7.21 2.44 3.46", "Al 4.93 6.75 3.70", "Al 2.59 11.05 3.86", "Al 4.91 3.88 4.16", "Al 2.63 8.22 4.31", "Al 4.91 1.10 4.45", "Al 2.64 5.43 4.65", "Al 7.24 9.77 4.89", "Al 2.60 2.65 5.07", "Al 7.24 6.96 5.30", "Al 4.92 11.28 5.50", "Al 7.23 4.16 5.71", "Al 4.94 8.49 5.91", "Al 0.30 1.36 6.10", "Al 4.93 5.68 6.31", "Al 2.63 9.99 6.51", "Al 4.92 2.85 6.72", "Al 2.63 7.19 6.91", "Al 4.93 0.07 7.12", "Al 2.62 4.39 7.30", "Al 7.25 8.70 7.53", "Al 2.61 1.58 7.71", "Al 7.23 5.92 7.93", "Al 4.93 10.23 8.15", "Al 7.23 3.11 8.31", "Al 4.94 7.45 8.51", "Al 0.31 0.30 8.75", "Al 4.92 4.62 8.92", "Al 2.64 8.93 9.16", "Al 4.92 1.80 9.31", "Al 2.61 6.16 9.50", "Al 7.23 10.43 9.77", "Al 2.61 3.31 9.91", "Al 7.25 7.69 10.23", "Al 2.60 0.55 10.42", "Al 7.20 4.87 10.55", "Al 4.97 9.21 10.83", "Al 7.24 2.09 10.91", "Al 4.92 6.43 11.04", "Al 2.61 10.64 11.38", "Al 4.92 3.50 11.51", "Al 2.65 7.90 11.82", "Al 4.90 0.73 11.91", "Al 2.61 5.04 11.98", "Al 7.36 9.45 12.75", "Al 2.73 2.30 12.80", "Al 7.31 6.61 12.88", "Al 4.80 10.83 13.21", "Al 7.16 3.76 13.25", "Al 0.31 1.04 13.40", "Al 4.96 8.08 13.40", "Al 4.94 5.34 13.45", "Al 2.18 5.15 14.57", "Al 4.47 0.73 14.57", "Al 2.10 7.95 14.62", "Al 4.21 3.39 15.03", "Al 8.89 10.59 15.18", "Al 4.30 6.55 15.63", "Al 6.61 2.19 15.68", "Al 4.36 9.31 15.75", "Al 6.58 4.95 15.85", "Al 2.00 0.66 15.95", "Al 6.67 7.78 16.25", "Al 1.98 3.39 16.64", "Al 6.62 10.50 16.79", "Al 1.96 6.22 17.05", "Al 4.28 1.84 17.25", "Al 2.02 8.98 17.40", "Al 4.30 4.66 17.63", "Al 6.63 0.37 17.79", "Al 4.31 7.53 18.09", "Al 6.60 3.20 18.24", "Al 4.31 10.32 18.39", "Al 6.59 5.98 18.58", "Al 1.98 1.65 18.82", "Al 6.62 8.77 19.01", "Al 1.99 4.46 19.23", "Al 4.31 0.13 19.43", "Al 1.99 7.25 19.65", "Al 4.29 2.93 19.85", "Al 8.92 10.06 20.03", "Al 4.30 5.74 20.25", "Al 6.60 1.43 20.45", "Al 4.31 8.56 20.65", "Al 6.60 4.23 20.84", "Al 4.30 11.35 21.06", "Al 6.60 7.02 21.23", "Al 1.98 2.71 21.46", "Al 6.62 9.84 21.65", "Al 2.00 5.50 21.87", "Al 4.29 1.19 22.09", "Al 1.99 8.30 22.25", "Al 4.28 3.96 22.45", "Al 8.91 11.11 22.68", "Al 4.31 6.80 22.85", "Al 6.59 2.48 23.10", "Al 4.30 9.61 23.25", "Al 6.61 5.26 23.44", "Al 1.99 0.99 23.71", "Al 6.61 8.11 23.85", "Al 1.97 3.72 24.16", "Al 6.63 10.86 24.36", "Al 2.03 6.55 24.49", "Al 4.25 2.20 24.77", "Al 1.98 9.33 24.85", "Al 4.30 4.99 24.98", "Al 6.62 0.78 25.32", "Al 4.31 7.92 25.45", "Al 6.58 3.52 25.76", "Al 4.33 10.68 25.85", "Al 6.62 6.37 25.92", "Al 1.87 1.97 26.69", "Al 6.50 9.11 26.73", "Al 1.92 4.80 26.82", "Al 4.42 0.59 27.15", "Al 2.06 7.66 27.18", "Al 8.91 10.37 27.33", "Al 4.27 3.33 27.34", "Al 4.28 6.07 27.38"]}, "run_times": ["search for the boundary's low forms, on the learned potential NEP89 (in LAMMPS) and the learned potential PET-MAD, 2 runs: 470 to 526 s each on 16 vCPUs (AMD EPYC).", "r²SCAN relaxation of the bulk, in our DFT code (1 atoms): 8 s on 16 vCPUs (AMD EPYC).", "r²SCAN relaxation of one form of the boundary, with single points of it and of the perfect crystal, in our DFT code, 4 runs (132 to 138 atoms): 205 to 597 s each on 32 vCPUs (Intel Xeon).", "r²SCAN single points of the bicrystal and the perfect crystal, in our DFT code, 3 runs (134 to 138 atoms): 202 to 878 s each on 32 vCPUs (AMD EPYC, Intel Xeon).", "search for the weakest cut, on the learned potential PET-MAD (134 atoms): 195 s on 16 vCPUs (AMD EPYC).", "r²SCAN relaxation and single point of the cleaved cell, in our DFT code, 2 runs (134 atoms): 282 to 614 s each on 32 vCPUs (AMD EPYC, AMD EPYC 9755).", "PBEsol relaxation of the bulk, in our DFT code (1 atoms): 8 s on 16 vCPUs (AMD EPYC).", "PBEsol single points of the bicrystal and the perfect crystal, in our DFT code (134 atoms): 500 s on 32 vCPUs (Intel Xeon).", "PBEsol single point of the cleaved cell, in our DFT code (134 atoms): 292 s on 32 vCPUs (Intel Xeon).", "RPBE relaxation of the bulk, in our DFT code (1 atoms): 9 s on 16 vCPUs (AMD EPYC).", "RPBE single points of the bicrystal and the perfect crystal, in our DFT code (134 atoms): 304 s on 32 vCPUs (AMD EPYC).", "RPBE single point of the cleaved cell, in our DFT code (134 atoms): 168 s on 32 vCPUs (AMD EPYC).", "search for the perfect crystal's weakest flat cut, on the learned potential PET-MAD (70 atoms): 28 s on 8 vCPUs (Intel Xeon).", "r²SCAN relaxation and single point of the cleaved cell, in our DFT code (70 atoms): 408 s on 16 vCPUs (Intel Xeon)."]}